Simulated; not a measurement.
{"formula": "YReB4", "space_group": "Pbam", "property": "relaxed structure and formation energy", "method": {"name": "r²SCAN", "program": "our DFT code", "known_error": "On alloys and other crystals with few anions or none in our tests, it missed measured formation enthalpies by 0.05 eV per atom and volumes by 1.5% on average. Its competing phases and elements may have used one too. Put on one zero, their energies agreed within 0.13 meV per atom in nine of ten, but about one magnetic run in fifty ended in another state."}, "notes": ["A learned potential took the relaxation's first steps, and DFT finished it. No distortion of lower symmetry was looked for, except any that an order of spins or orbitals brings, so the crystal may be unstable against one.", "The values with spin–orbit coupling rest on a further run, with no atom moved. All the others leave it out. In our tests on six compounds, our DFT code and VASP differed by 0.01 eV per atom on average in the coupling's effect on the formation energy.", "The hull is built from a list of measured and predicted phases of these elements, in the same method. Most of those were relaxed by a learned potential and then loosely by DFT, which in a few left the potential's cell as it was.", "In our tests the cohesive energies of 22 transition metals missed by 0.4 eV per atom on average, and a compound carries its elements' errors in proportion.", "The states at the Fermi level are averaged over about 0.1 eV.", "A label such as B1 counts that element's sites, in the structure's order.", "The formation energy is relative to hcp Y (ferromagnetic in r²SCAN, unlike the real metal; the moments lower it by about 40 meV per atom), hcp Re and α-rhombohedral B.", "Our list of phases has no other structure of this formula, so none was compared."], "structure": {"cell": {"a": 5.966, "b": 11.538, "c": 3.609}, "sites": [["Y", "4g", 0.126, 0.1503, 0], ["Re", "4g", 0.1323, 0.4132, 0], ["B", "4h", 0.023, 0.6918, 0.5], ["B", "4h", 0.1137, 0.5472, 0.5], ["B", "4h", 0.1373, 0.9687, 0.5], ["B", "4h", 0.2134, 0.8156, 0.5]], "relaxed_in": "r²SCAN", "before_relaxation": {"source": "a calculated one from the Materials Project", "space_group": "Pbam", "cell": {"a": 5.972, "b": 11.544, "c": 3.612}, "sites": [["Y", "4g", 0.1265, 0.1503, 0], ["Re", "4g", 0.133, 0.4129, 0], ["B", "4h", 0.0229, 0.6919, 0.5], ["B", "4h", 0.1138, 0.5473, 0.5], ["B", "4h", 0.1371, 0.9687, 0.5], ["B", "4h", 0.2129, 0.8155, 0.5]]}}, "values": {"formation_energy_eV_per_atom": -0.639, "energy_above_hull_meV_per_atom": 0, "cohesive_energy_eV_per_atom": 6.71, "band_gap_eV": 0.0, "states_at_fermi_level_per_eV_per_atom": 0.26, "unenhanced_sommerfeld_coefficient_mJ_per_K2_per_mol_of_atoms": 0.61, "density_g_per_cm3": 8.51, "volume_Å3_per_atom": 10.35, "magnetic_order": "none", "formation_energy_with_spin_orbit_eV_per_atom": -0.629, "band_gap_with_spin_orbit_eV": 0.0, "states_at_fermi_level_with_spin_orbit_per_eV_per_atom": 0.23, "dimensions_of_bonding": 3, "is_polar": false, "nearest_neighbours_Å": {"B–B": 1.74, "Re–B": 2.32, "Y–B": 2.66}, "neighbours": {"Y": "14 B at 2.66 to 2.81 Å, 4 Re at 3.03 to 3.11 Å and 2 Y at 3.61 Å", "Re": "10 B at 2.32 to 2.38 Å, 1 Re at 2.55 Å and 4 Y at 3.03 to 3.11 Å", "B1": "3 B (1 at 1.75, 1 at 1.82 and 1 at 1.85 Å), 2 Re at 2.36 Å and 4 Y (2 at 2.71 and 2 at 2.81 Å)", "B2": "3 B (2 at 1.74 and 1 at 1.75 Å), 4 Re (2 at 2.37 and 2 at 2.38 Å) and 2 Y at 2.66 Å", "B3": "3 B (1 at 1.74, 1 at 1.79 and 1 at 1.82 Å), 2 Re at 2.36 Å and 4 Y (2 at 2.76 and 2 at 2.77 Å)", "B4": "3 B (2 at 1.82 and 1 at 1.85 Å), 2 Re at 2.32 Å and 4 Y (2 at 2.74 and 2 at 2.80 Å)"}, "lowest_mixture_of_other_formulas": [{"formula": "Y2ReB6", "space_group": "Pbam", "share_of_atoms": 0.75, "formation_energy_eV_per_atom": -0.677, "structure_is_from": "the Materials Project"}, {"formula": "ReB2", "space_group": "P6_3/mmc", "share_of_atoms": 0.25, "formation_energy_eV_per_atom": -0.459, "structure_is_from": "the Materials Project"}], "energy_above_that_mixture_meV_per_atom": -17}, "notes_on_the_results": {"notes": ["The relaxed crystal is itself among the listed phases, one from the Materials Project, and the Materials Project or the COD lists a sample in its space group.", "No lower state came from starting with parallel or opposed spins."]}, "run_times": {"relaxation_and_ground_state": ["Our DFT code, r²SCAN single point, 3 runs (24 atoms): from 10 s (150 k-points, light settings) to 25 s (144 k-points, light settings) on 4 vCPUs (AMD EPYC), summing to 51 s.", "Our DFT code, r²SCAN single point, 9 runs: from 8 s (24 atoms, 150 k-points, spin-polarised, light settings) to 33 s (48 atoms, 72 k-points, spin-polarised, light settings) on 16 vCPUs (AMD EPYC), summing to 2.7 min.", "Our DFT code, r²SCAN relaxation (24 atoms, 160 k-points, 5 steps): 12 s on 16 vCPUs (AMD EPYC).", "Our DFT code, r²SCAN single point with band energies (24 atoms, 210 k-points, bands at 179 k-points): 15 s on 16 vCPUs (AMD EPYC).", "Our DFT code, r²SCAN single point with density of states (24 atoms, 72 k-points, 576-point k-mesh for the density of states): 16 s on 16 vCPUs (AMD EPYC).", "Our DFT code, r²SCAN+SOC single point with density of states (24 atoms, 72 k-points, 576-point k-mesh for the density of states): 34 s on 16 vCPUs (AMD EPYC).", "Together these used 67 vCPU-minutes."]}}